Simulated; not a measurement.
{"formula": "CaPd2Si2", "space_group": "I4/mmm", "property": "Raman spectrum", "method": {"name": "harmonic modes at Γ, from force constants by perturbation theory in r²SCAN", "program": "The DFT code, with our own scripts for the modes and their symmetries", "known_error": "In our tests on 8 metals, half of 23 measured Raman lines were met within 2.1%, but three were 13 to 15% off."}, "notes": ["Only a few kinds of bond are examined in naming a mode's motion, so it may also stretch others.", "The lines' areas aren't calculated.", "The k-points can move a metal's low modes far: in our tests a denser mesh raised one by half in one metal, and made a large imaginary one real in another."], "caution": "Some of these results are doubtful; see the notes after them.", "values": {"lines_allowed_by_symmetry": 4, "strongest_line_cm-1": null, "strongest_line_percent_of_area": null, "strongest_line_efficiency_1e-9_per_cm_per_sr": null, "total_efficiency_1e-9_per_cm_per_sr": null, "lines": [{"frequency_cm-1": 111, "symmetry": "B1g", "kinetic_energy_and_motion": "Pd 100%"}, {"frequency_cm-1": 128, "symmetry": "Eg", "kinetic_energy_and_motion": "Pd 90%"}, {"frequency_cm-1": 296, "symmetry": "Eg", "kinetic_energy_and_motion": "Si 90%; stretches Pd–Si"}, {"frequency_cm-1": 383, "symmetry": "A1g", "kinetic_energy_and_motion": "Si 100%; stretches Si–Si and Pd–Si"}], "optical_modes_by_where_symmetry_allows_them": {"Raman": "A1g + B1g + 2Eg", "infrared": "2A2u + 2Eu"}}, "structure": {"cell": {"a": 4.189, "c": 9.893}, "sites": [["Ca", "2a", 0, 0, 0], ["Pd", "4d", 0, 0.5, 0.25], ["Si", "4e", 0, 0, 0.3792]], "relaxed_in": "r²SCAN", "starting_structure": "a calculated one from the Materials Project"}, "ground_state": {"method": "r²SCAN", "program": "dft", "energy_above_hull_meV_per_atom": 0, "magnetic_order": "none"}, "notes_on_the_results": {"notes": ["In r²SCAN the crystal has no gap, so any laser would be in resonance.", "A separate calculation of its harmonic spectrum, by frozen waves, found no imaginary mode at its own wavevectors."]}, "run_times": {"this_property": ["r²SCAN DFPT Γ-point phonons with their ground state (5 atoms, 1,125 k-points): 83 s on 16 vCPUs (AMD EPYC)."]}}